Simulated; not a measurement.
{"series": "A molecule breaks one of a surface atom's bonds (the etchant: HF; the surface: Si(100)-(2×1), with one H on each dimer atom; the site: 1; the bond: to *SiH (a dimer bond); the atom's end groups: F; the atom's bonds to the solid: 3; the O atoms in its back bonds: 2)", "what_changes": "the proton's relay", "about": "These values are gathered from the members' own records, and the series may have further members that aren't given here. A pair of members is compared in the methods that have both. The methods disagree on it if two put it in opposite orders, each by more than any stated margin, and it's otherwise too close to tell if one is within that margin. Signs are counted likewise. A percentage is null where the mean size is within the margin. Agreement between methods doesn't show that they're right.", "quantities": [{"quantity": "the barrier from the lowest earlier minimum on the surface to the saddle, in eV", "methods_and_checks": ["Plane-wave PAW DFT on slabs in the DFT code, with no zero-point terms. A learned potential proposed the structures, r²SCAN+rVV10 converged them, and any other method is a single point on those. Where 17 saddles from the same search were set against experiments, mostly for small molecules on silicon and metals, r²SCAN+rVV10's energy from the gas was off by 0.38 eV on average (70% of their mean size), and too low in 16. Against seven measured activation energies of eliminations from silanes, halodisilanes and germanes in the gas, r²SCAN+rVV10 with zero-point terms was off by 0.18 eV on average (8%), and missed our mark on the changes between like reactions (0.28 eV off, or about 100% of their mean size). On those molecules ωB97M-V (7%) and CCSD(T) (5%) met our marks. The highest step of one atom's removal didn't predict the measured activation energies of eight whole etches of Si and SiO₂, and missed our mark. Three of those, all by halogens or their atoms, had a stage for which no path to a stable product was found, and the other five were off by 0.8 eV on average (about 80%). RPBE has no dispersion term, so can put a state that dispersion binds, as it does a large adsorbed molecule, far too high. The methods' agreement is therefore also counted without it. A value “on a cluster” is a hybrid's on the slab, corrected to the named method on a cluster that is cut from it, and so isn't independent of that hybrid's."], "members": [{"member": "H₂O", "note": "Its own record lists a doubt.", "r²SCAN+rVV10": 1.2, "CCSD(T) on a cluster": 1.5, "HSE06-D3(BJ)": 1.21, "rev-vdW-DF2": 1.17, "RPBE": 1.35, "ωB97M-V": 1.37}, {"member": "none", "note": "Its own record lists a doubt.", "r²SCAN+rVV10": 1.64, "CCSD(T) on a cluster": 2.03, "HSE06-D3(BJ)": 1.84, "rev-vdW-DF2": 1.63, "RPBE": 1.69, "ωB97M-V": 1.88}], "agreement": {"margin": 0.03, "all methods but CCSD(T) on a cluster and RPBE": {"on_each_member's_sign": {"agree": 2, "disagree": 0}, "on_each_pair's_order": {"agree": 1, "disagree": 0}}, "all methods": {"on_each_member's_sign": {"agree": 2, "disagree": 0}, "on_each_pair's_order": {"agree": 1, "disagree": 0}}, "HSE06-D3(BJ) against r²SCAN+rVV10": {"on_each_member's_sign": {"agree": 2, "disagree": 0}, "on_each_pair's_order": {"agree": 1, "disagree": 0}, "mean_difference": 0.105, "mean_absolute_difference_as_percent_of_the_mean_size": 7.4, "mean_absolute_difference_in_changes_between_members_as_percent_of_their_mean_size": 43.2}, "rev-vdW-DF2 against r²SCAN+rVV10": {"on_each_member's_sign": {"agree": 2, "disagree": 0}, "on_each_pair's_order": {"agree": 1, "disagree": 0}, "mean_difference": -0.02, "mean_absolute_difference_as_percent_of_the_mean_size": 1.4, "mean_absolute_difference_in_changes_between_members_as_percent_of_their_mean_size": 4.5}, "ωB97M-V against r²SCAN+rVV10": {"on_each_member's_sign": {"agree": 2, "disagree": 0}, "on_each_pair's_order": {"agree": 1, "disagree": 0}, "mean_difference": 0.205, "mean_absolute_difference_as_percent_of_the_mean_size": 14.4, "mean_absolute_difference_in_changes_between_members_as_percent_of_their_mean_size": 15.9}, "CCSD(T) on a cluster against r²SCAN+rVV10": {"on_each_member's_sign": {"agree": 2, "disagree": 0}, "on_each_pair's_order": {"agree": 1, "disagree": 0}, "mean_difference": 0.345, "mean_absolute_difference_as_percent_of_the_mean_size": 24.3, "mean_absolute_difference_in_changes_between_members_as_percent_of_their_mean_size": 20.5}, "RPBE against r²SCAN+rVV10": {"on_each_member's_sign": {"agree": 2, "disagree": 0}, "on_each_pair's_order": {"agree": 1, "disagree": 0}, "mean_difference": 0.1, "mean_absolute_difference_as_percent_of_the_mean_size": 7.0, "mean_absolute_difference_in_changes_between_members_as_percent_of_their_mean_size": 22.7}}}, {"quantity": "the largest rise on the whole way from the reactants to the products, any desorption included, in eV", "methods_and_checks": ["Plane-wave PAW DFT on slabs in the DFT code, with no zero-point terms. A learned potential proposed the structures, r²SCAN+rVV10 converged them, and any other method is a single point on those. Where 17 saddles from the same search were set against experiments, mostly for small molecules on silicon and metals, r²SCAN+rVV10's energy from the gas was off by 0.38 eV on average (70% of their mean size), and too low in 16. Against seven measured activation energies of eliminations from silanes, halodisilanes and germanes in the gas, r²SCAN+rVV10 with zero-point terms was off by 0.18 eV on average (8%), and missed our mark on the changes between like reactions (0.28 eV off, or about 100% of their mean size). On those molecules ωB97M-V (7%) and CCSD(T) (5%) met our marks. The highest step of one atom's removal didn't predict the measured activation energies of eight whole etches of Si and SiO₂, and missed our mark. Three of those, all by halogens or their atoms, had a stage for which no path to a stable product was found, and the other five were off by 0.8 eV on average (about 80%). RPBE has no dispersion term, so can put a state that dispersion binds, as it does a large adsorbed molecule, far too high. The methods' agreement is therefore also counted without it. A value “on a cluster” is a hybrid's on the slab, corrected to the named method on a cluster that is cut from it, and so isn't independent of that hybrid's."], "members": [{"member": "H₂O", "note": "Its own record lists a doubt.", "r²SCAN+rVV10": 1.2, "CCSD(T) on a cluster": 1.5, "HSE06-D3(BJ)": 1.21, "rev-vdW-DF2": 1.17, "RPBE": 1.35, "ωB97M-V": 1.37}, {"member": "none", "note": "Its own record lists a doubt.", "r²SCAN+rVV10": 1.64, "CCSD(T) on a cluster": 2.03, "HSE06-D3(BJ)": 1.84, "rev-vdW-DF2": 1.63, "RPBE": 1.69, "ωB97M-V": 1.88}], "agreement": {"margin": 0.03, "all methods but CCSD(T) on a cluster and RPBE": {"on_each_member's_sign": {"agree": 2, "disagree": 0}, "on_each_pair's_order": {"agree": 1, "disagree": 0}}, "all methods": {"on_each_member's_sign": {"agree": 2, "disagree": 0}, "on_each_pair's_order": {"agree": 1, "disagree": 0}}, "HSE06-D3(BJ) against r²SCAN+rVV10": {"on_each_member's_sign": {"agree": 2, "disagree": 0}, "on_each_pair's_order": {"agree": 1, "disagree": 0}, "mean_difference": 0.105, "mean_absolute_difference_as_percent_of_the_mean_size": 7.4, "mean_absolute_difference_in_changes_between_members_as_percent_of_their_mean_size": 43.2}, "rev-vdW-DF2 against r²SCAN+rVV10": {"on_each_member's_sign": {"agree": 2, "disagree": 0}, "on_each_pair's_order": {"agree": 1, "disagree": 0}, "mean_difference": -0.02, "mean_absolute_difference_as_percent_of_the_mean_size": 1.4, "mean_absolute_difference_in_changes_between_members_as_percent_of_their_mean_size": 4.5}, "ωB97M-V against r²SCAN+rVV10": {"on_each_member's_sign": {"agree": 2, "disagree": 0}, "on_each_pair's_order": {"agree": 1, "disagree": 0}, "mean_difference": 0.205, "mean_absolute_difference_as_percent_of_the_mean_size": 14.4, "mean_absolute_difference_in_changes_between_members_as_percent_of_their_mean_size": 15.9}, "CCSD(T) on a cluster against r²SCAN+rVV10": {"on_each_member's_sign": {"agree": 2, "disagree": 0}, "on_each_pair's_order": {"agree": 1, "disagree": 0}, "mean_difference": 0.345, "mean_absolute_difference_as_percent_of_the_mean_size": 24.3, "mean_absolute_difference_in_changes_between_members_as_percent_of_their_mean_size": 20.5}, "RPBE against r²SCAN+rVV10": {"on_each_member's_sign": {"agree": 2, "disagree": 0}, "on_each_pair's_order": {"agree": 1, "disagree": 0}, "mean_difference": 0.1, "mean_absolute_difference_as_percent_of_the_mean_size": 7.0, "mean_absolute_difference_in_changes_between_members_as_percent_of_their_mean_size": 22.7}}}, {"quantity": "the saddle's energy from the gas, in eV", "methods_and_checks": ["Plane-wave PAW DFT on slabs in the DFT code, with no zero-point terms. A learned potential proposed the structures, r²SCAN+rVV10 converged them, and any other method is a single point on those. Where 17 saddles from the same search were set against experiments, mostly for small molecules on silicon and metals, r²SCAN+rVV10's energy from the gas was off by 0.38 eV on average (70% of their mean size), and too low in 16. Against seven measured activation energies of eliminations from silanes, halodisilanes and germanes in the gas, r²SCAN+rVV10 with zero-point terms was off by 0.18 eV on average (8%), and missed our mark on the changes between like reactions (0.28 eV off, or about 100% of their mean size). On those molecules ωB97M-V (7%) and CCSD(T) (5%) met our marks. The highest step of one atom's removal didn't predict the measured activation energies of eight whole etches of Si and SiO₂, and missed our mark. Three of those, all by halogens or their atoms, had a stage for which no path to a stable product was found, and the other five were off by 0.8 eV on average (about 80%). RPBE has no dispersion term, so can put a state that dispersion binds, as it does a large adsorbed molecule, far too high. The methods' agreement is therefore also counted without it. A value “on a cluster” is a hybrid's on the slab, corrected to the named method on a cluster that is cut from it, and so isn't independent of that hybrid's."], "members": [{"member": "H₂O", "note": "Its own record lists a doubt.", "r²SCAN+rVV10": 0.32, "CCSD(T) on a cluster": 0.77, "HSE06-D3(BJ)": 0.48, "rev-vdW-DF2": 0.42, "RPBE": 1.13, "ωB97M-V": 0.57}, {"member": "none", "note": "Its own record lists a doubt.", "r²SCAN+rVV10": 1.24, "CCSD(T) on a cluster": 1.65, "HSE06-D3(BJ)": 1.5, "rev-vdW-DF2": 1.26, "RPBE": 1.63, "ωB97M-V": 1.49}], "agreement": {"margin": 0.03, "all methods but CCSD(T) on a cluster and RPBE": {"on_each_member's_sign": {"agree": 2, "disagree": 0}, "on_each_pair's_order": {"agree": 1, "disagree": 0}}, "all methods": {"on_each_member's_sign": {"agree": 2, "disagree": 0}, "on_each_pair's_order": {"agree": 1, "disagree": 0}}, "HSE06-D3(BJ) against r²SCAN+rVV10": {"on_each_member's_sign": {"agree": 2, "disagree": 0}, "on_each_pair's_order": {"agree": 1, "disagree": 0}, "mean_difference": 0.21, "mean_absolute_difference_as_percent_of_the_mean_size": 26.9, "mean_absolute_difference_in_changes_between_members_as_percent_of_their_mean_size": 10.9}, "rev-vdW-DF2 against r²SCAN+rVV10": {"on_each_member's_sign": {"agree": 2, "disagree": 0}, "on_each_pair's_order": {"agree": 1, "disagree": 0}, "mean_difference": 0.06, "mean_absolute_difference_as_percent_of_the_mean_size": 7.7, "mean_absolute_difference_in_changes_between_members_as_percent_of_their_mean_size": 8.7}, "ωB97M-V against r²SCAN+rVV10": {"on_each_member's_sign": {"agree": 2, "disagree": 0}, "on_each_pair's_order": {"agree": 1, "disagree": 0}, "mean_difference": 0.25, "mean_absolute_difference_as_percent_of_the_mean_size": 32.1, "mean_absolute_difference_in_changes_between_members_as_percent_of_their_mean_size": 0.0}, "CCSD(T) on a cluster against r²SCAN+rVV10": {"on_each_member's_sign": {"agree": 2, "disagree": 0}, "on_each_pair's_order": {"agree": 1, "disagree": 0}, "mean_difference": 0.43, "mean_absolute_difference_as_percent_of_the_mean_size": 55.1, "mean_absolute_difference_in_changes_between_members_as_percent_of_their_mean_size": 4.3}, "RPBE against r²SCAN+rVV10": {"on_each_member's_sign": {"agree": 2, "disagree": 0}, "on_each_pair's_order": {"agree": 1, "disagree": 0}, "mean_difference": 0.6, "mean_absolute_difference_as_percent_of_the_mean_size": 76.9, "mean_absolute_difference_in_changes_between_members_as_percent_of_their_mean_size": 45.7}}}, {"quantity": "the adsorption energy, in eV", "methods_and_checks": ["Plane-wave PAW DFT on slabs in the DFT code, with no zero-point terms. A learned potential proposed the structures, r²SCAN+rVV10 converged them, and any other method is a single point on those. Where 17 saddles from the same search were set against experiments, mostly for small molecules on silicon and metals, r²SCAN+rVV10's energy from the gas was off by 0.38 eV on average (70% of their mean size), and too low in 16. Against seven measured activation energies of eliminations from silanes, halodisilanes and germanes in the gas, r²SCAN+rVV10 with zero-point terms was off by 0.18 eV on average (8%), and missed our mark on the changes between like reactions (0.28 eV off, or about 100% of their mean size). On those molecules ωB97M-V (7%) and CCSD(T) (5%) met our marks. The highest step of one atom's removal didn't predict the measured activation energies of eight whole etches of Si and SiO₂, and missed our mark. Three of those, all by halogens or their atoms, had a stage for which no path to a stable product was found, and the other five were off by 0.8 eV on average (about 80%). RPBE has no dispersion term, so can put a state that dispersion binds, as it does a large adsorbed molecule, far too high. The methods' agreement is therefore also counted without it. A value “on a cluster” is a hybrid's on the slab, corrected to the named method on a cluster that is cut from it, and so isn't independent of that hybrid's."], "members": [{"member": "H₂O", "note": "Its own record lists a doubt.", "r²SCAN+rVV10": -0.88, "CCSD(T) on a cluster": -0.73, "HSE06-D3(BJ)": -0.73, "rev-vdW-DF2": -0.75, "RPBE": -0.22, "ωB97M-V": -0.8}, {"member": "none", "note": "Its own record lists a doubt.", "r²SCAN+rVV10": -0.4, "CCSD(T) on a cluster": -0.38, "HSE06-D3(BJ)": -0.35, "rev-vdW-DF2": -0.37, "RPBE": -0.06, "ωB97M-V": -0.39}], "agreement": {"margin": 0.03, "all methods but CCSD(T) on a cluster and RPBE": {"on_each_member's_sign": {"agree": 2, "disagree": 0}, "on_each_pair's_order": {"agree": 1, "disagree": 0}}, "all methods": {"on_each_member's_sign": {"agree": 2, "disagree": 0}, "on_each_pair's_order": {"agree": 1, "disagree": 0}}, "HSE06-D3(BJ) against r²SCAN+rVV10": {"on_each_member's_sign": {"agree": 2, "disagree": 0}, "on_each_pair's_order": {"agree": 1, "disagree": 0}, "mean_difference": 0.1, "mean_absolute_difference_as_percent_of_the_mean_size": 15.6, "mean_absolute_difference_in_changes_between_members_as_percent_of_their_mean_size": 20.8}, "rev-vdW-DF2 against r²SCAN+rVV10": {"on_each_member's_sign": {"agree": 2, "disagree": 0}, "on_each_pair's_order": {"agree": 1, "disagree": 0}, "mean_difference": 0.08, "mean_absolute_difference_as_percent_of_the_mean_size": 12.5, "mean_absolute_difference_in_changes_between_members_as_percent_of_their_mean_size": 20.8}, "ωB97M-V against r²SCAN+rVV10": {"on_each_member's_sign": {"agree": 2, "disagree": 0}, "on_each_pair's_order": {"agree": 1, "disagree": 0}, "mean_difference": 0.045, "mean_absolute_difference_as_percent_of_the_mean_size": 7.0, "mean_absolute_difference_in_changes_between_members_as_percent_of_their_mean_size": 14.6}, "CCSD(T) on a cluster against r²SCAN+rVV10": {"on_each_member's_sign": {"agree": 2, "disagree": 0}, "on_each_pair's_order": {"agree": 1, "disagree": 0}, "mean_difference": 0.085, "mean_absolute_difference_as_percent_of_the_mean_size": 13.3, "mean_absolute_difference_in_changes_between_members_as_percent_of_their_mean_size": 27.1}, "RPBE against r²SCAN+rVV10": {"on_each_member's_sign": {"agree": 2, "disagree": 0}, "on_each_pair's_order": {"agree": 1, "disagree": 0}, "mean_difference": 0.5, "mean_absolute_difference_as_percent_of_the_mean_size": 78.1, "mean_absolute_difference_in_changes_between_members_as_percent_of_their_mean_size": 66.7}}}, {"quantity": "the reaction energy, in eV", "methods_and_checks": ["Plane-wave PAW DFT on slabs in the DFT code, with no zero-point terms. A learned potential proposed the structures, r²SCAN+rVV10 converged them, and any other method is a single point on those. Where 17 saddles from the same search were set against experiments, mostly for small molecules on silicon and metals, r²SCAN+rVV10's energy from the gas was off by 0.38 eV on average (70% of their mean size), and too low in 16. Against seven measured activation energies of eliminations from silanes, halodisilanes and germanes in the gas, r²SCAN+rVV10 with zero-point terms was off by 0.18 eV on average (8%), and missed our mark on the changes between like reactions (0.28 eV off, or about 100% of their mean size). On those molecules ωB97M-V (7%) and CCSD(T) (5%) met our marks. The highest step of one atom's removal didn't predict the measured activation energies of eight whole etches of Si and SiO₂, and missed our mark. Three of those, all by halogens or their atoms, had a stage for which no path to a stable product was found, and the other five were off by 0.8 eV on average (about 80%). RPBE has no dispersion term, so can put a state that dispersion binds, as it does a large adsorbed molecule, far too high. The methods' agreement is therefore also counted without it. A value “on a cluster” is a hybrid's on the slab, corrected to the named method on a cluster that is cut from it, and so isn't independent of that hybrid's. A relay comes back unchanged, so it can't change this energy. Any differences here only show which forms of the surface and the product each case's search found."], "members": [{"member": "H₂O", "note": "Its own record lists a doubt.", "r²SCAN+rVV10": -1.99, "CCSD(T) on a cluster": -2.03, "HSE06-D3(BJ)": -1.78, "rev-vdW-DF2": -1.82, "RPBE": -1.44, "ωB97M-V": -2.02}, {"member": "none", "note": "Its own record lists a doubt.", "r²SCAN+rVV10": -1.99, "CCSD(T) on a cluster": -2.03, "HSE06-D3(BJ)": -1.78, "rev-vdW-DF2": -1.81, "RPBE": -1.43, "ωB97M-V": -2.02}], "agreement": {"margin": 0.03, "all methods but CCSD(T) on a cluster and RPBE": {"on_each_member's_sign": {"agree": 2, "disagree": 0}, "on_each_pair's_order": {"agree": 0, "disagree": 0, "too_close_to_tell": 1}}, "all methods": {"on_each_member's_sign": {"agree": 2, "disagree": 0}, "on_each_pair's_order": {"agree": 0, "disagree": 0, "too_close_to_tell": 1}}, "HSE06-D3(BJ) against r²SCAN+rVV10": {"on_each_member's_sign": {"agree": 2, "disagree": 0}, "on_each_pair's_order": {"agree": 0, "disagree": 0, "too_close_to_tell": 1}, "mean_difference": 0.21, "mean_absolute_difference_as_percent_of_the_mean_size": 10.6, "mean_absolute_difference_in_changes_between_members_as_percent_of_their_mean_size": null}, "rev-vdW-DF2 against r²SCAN+rVV10": {"on_each_member's_sign": {"agree": 2, "disagree": 0}, "on_each_pair's_order": {"agree": 0, "disagree": 0, "too_close_to_tell": 1}, "mean_difference": 0.175, "mean_absolute_difference_as_percent_of_the_mean_size": 8.8, "mean_absolute_difference_in_changes_between_members_as_percent_of_their_mean_size": null}, "ωB97M-V against r²SCAN+rVV10": {"on_each_member's_sign": {"agree": 2, "disagree": 0}, "on_each_pair's_order": {"agree": 0, "disagree": 0, "too_close_to_tell": 1}, "mean_difference": -0.03, "mean_absolute_difference_as_percent_of_the_mean_size": 1.5, "mean_absolute_difference_in_changes_between_members_as_percent_of_their_mean_size": null}, "CCSD(T) on a cluster against r²SCAN+rVV10": {"on_each_member's_sign": {"agree": 2, "disagree": 0}, "on_each_pair's_order": {"agree": 0, "disagree": 0, "too_close_to_tell": 1}, "mean_difference": -0.04, "mean_absolute_difference_as_percent_of_the_mean_size": 2.0, "mean_absolute_difference_in_changes_between_members_as_percent_of_their_mean_size": null}, "RPBE against r²SCAN+rVV10": {"on_each_member's_sign": {"agree": 2, "disagree": 0}, "on_each_pair's_order": {"agree": 0, "disagree": 0, "too_close_to_tell": 1}, "mean_difference": 0.555, "mean_absolute_difference_as_percent_of_the_mean_size": 27.9, "mean_absolute_difference_in_changes_between_members_as_percent_of_their_mean_size": null}}}]}